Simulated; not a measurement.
{"formula": "Pb2V2O5(SeO3)2", "space_group": "P-1", "property": "an insulator's quasiparticle gap, with spin–orbit coupling", "method": {"name": "G₀W₀ with spin–orbit coupling, starting from the crystal as relaxed in r²SCAN", "program": "dft", "run_in": "G₀W₀ with spin–orbit coupling", "as_run": ["G₀W₀ from r²SCAN, by the DFT code, on the structure that r²SCAN relaxed in the DFT code, with the screening's full dependence on frequency and without phonons. Each band edge is then moved as spin–orbit coupling moves it in r²SCAN."], "by_quantity": ["band gap, least direct gap: G₀W₀ from r²SCAN, plus r²SCAN's shift by spin–orbit coupling"], "in_general": "One step of many-body perturbation theory corrects the band edges, usually r²SCAN's. With elements beyond Ni, each then moves as spin–orbit coupling moves it in r²SCAN. Excitons and phonons are left out. On 23 heavy-atom crystals it missed measured gaps by 0.2 eV on average and 0.9 at worst, mostly too wide. Beyond those, CsF's was 0.8 too narrow. Those tests extrapolated the basis, where this calculation takes the DFT code's correction for it, and their errors needn't hold where compact d or f levels form a band edge. The DFT code calculates the quasiparticle levels, and r²SCAN's with and without the coupling. Our own scripts extrapolate the first in k-points, apply the DFT code's correction for the incomplete basis, interpolate them onto the crystal's denser bands, and add the coupling's effect.", "caveats": ["No parameter was fitted to measurement, but r²SCAN is G₀W₀'s usual start here because it came nearest to measured gaps in tests, which may have included this crystal."]}, "notes": ["G₀W₀ from r²SCAN, by the DFT code, on the structure that r²SCAN relaxed in the DFT code, with the screening's full dependence on frequency and without phonons. Each band edge is then moved as spin–orbit coupling moves it in r²SCAN."], "caution": "Some of these results are doubtful; see the notes after them.", "values": {"band_gap_by_G₀W₀_plus_r²SCAN's_shift_by_spin–orbit_coupling_in_eV": 4.02, "least_direct_gap_by_G₀W₀_plus_r²SCAN's_shift_by_spin–orbit_coupling_in_eV": 4.06, "excess_of_the_least_direct_gap_over_the_band_gap_by_G₀W₀_plus_r²SCAN's_shift_by_spin–orbit_coupling_in_eV": 0.03}, "structure": {"cell": {"a": 6.864, "b": 7.191, "c": 9.865, "alpha": 96.62, "beta": 93.55, "gamma": 95.54}, "sites": [["Pb", "2i", 0.1308, 0.4494, 0.2516], ["Pb", "2i", 0.1761, 0.1435, 0.8937], ["V", "2i", 0.333, 0.9433, 0.2474], ["V", "2i", 0.3403, 0.8387, 0.5507], ["Se", "2i", 0.3347, 0.661, 0.9525], ["Se", "2i", 0.3407, 0.4032, 0.5993], ["O", "2i", 0.119, 0.75, 0.9224], ["O", "2i", 0.1204, 0.7327, 0.532], ["O", "2i", 0.1345, 0.7827, 0.2253], ["O", "2i", 0.23, 0.3945, 0.7458], ["O", "2i", 0.2575, 0.1216, 0.1764], ["O", "2i", 0.2659, 0.471, 0.0364], ["O", "2i", 0.3328, 0.0226, 0.4328], ["O", "2i", 0.3666, 0.9745, 0.7078], ["O", "2i", 0.4472, 0.7008, 0.3709], ["O", "2i", 0.4512, 0.819, 0.0893], ["O", "2i", 0.4609, 0.6306, 0.6261]], "relaxed_in": "r²SCAN", "starting_structure": "a measured one from the Crystallography Open Database"}, "notes_on_the_results": {"notes": ["Band gap in G₀W₀, with spin–orbit coupling: 4.02 eV, indirect, from a point near k = (0.32, 0.12, −0.44) to the zone-boundary point k = (0.5, −0.5, 0.5). The least direct gap is 4.06 eV, at a point near k = (0.45, 0.34, −0.57). Other k-points, in another valley or along a flat band, lie so near an edge in energy that whether the gap is direct is too close to tell. Taken at face value, the conduction band is 0.02 eV higher at the zone-boundary point k = (0, 0.5, −0.5) than at the zone-boundary point k = (0.5, −0.5, 0.5). Here k is in the reciprocal axes of the conventional cell. Without the coupling the band gap is 4.04 eV. The steps and the error that follow are of that gap.", "In r²SCAN, G₀W₀'s two edge states lie 2.66 eV apart. With bare exact exchange in place of r²SCAN's exchange and correlation they would lie 13.7 eV apart, so screening takes back 9.7 eV. The quasiparticles' weights Z are 0.76 at the top and 0.72 at the bottom.", "Convergence: 16 k-points, with the screening and the empty bands cut off at 100 eV, give an unconverged 4.28 eV between the final edge states. Extrapolating the mesh, from 6 and 16 points, changes that by +0.01 eV. The DFT code's own correction for the incomplete basis, taken from two further runs on that finer mesh, one without it and one with it and with the program's own choice of bands and screening cutoff, changes those states' separation by −0.25 eV. An edge lies between the mesh's points, where the correction is interpolated. The numerical error is about ±0.25 eV, mostly from the basis. That error's share from the basis isn't measured for this crystal, but is taken as 40% of the correction, and at least 0.25 eV.", "The compact d levels of V converge very slowly with the basis in GW, so where they form a band edge, the gap rests on the DFT code's correction for that basis, and may be off by a few tenths of an eV. But its accuracy isn't established for V, where the error may be larger."], "on_the_method": {"caveats": ["The compact d levels of V converge very slowly with the basis in GW, so where they form a band edge, the gap rests on the DFT code's correction for that basis, and may be off by a few tenths of an eV. But its accuracy isn't established for V, where the error may be larger.", "An edge lies between the mesh's points, where the correction is interpolated. The numerical error is about ±0.25 eV, mostly from the basis. That error's share from the basis isn't measured for this crystal, but is taken as 40% of the correction, and at least 0.25 eV."], "uncertainty_of_the_calculation": {"band gap": "0.25 eV"}}}, "run_times": {"this_calculation": ["G₀W₀@r²SCAN quasiparticle energies with their ground state (34 atoms, 6 k-points, 1,242 bands, 100 eV screening cutoff): 31 s on 16 vCPUs (AMD EPYC).", "G₀W₀@r²SCAN quasiparticle energies with their ground state (34 atoms, 16 k-points, 1,242 bands, 100 eV screening cutoff): 64 s on 60 vCPUs (AMD EPYC).", "G₀W₀@r²SCAN quasiparticle energies without the basis correction, with their ground state (34 atoms, 16 k-points, 1,242 bands, 100 eV screening cutoff): 90 s on 16 vCPUs (Intel Xeon).", "G₀W₀@r²SCAN quasiparticle energies with the basis correction, with their ground state (34 atoms, 16 k-points, 809 bands, 100 eV screening cutoff): 85 s on 16 vCPUs (Intel Xeon).", "r²SCAN single point with band energies, 2 runs (34 atoms, 24 k-points): 9 s (bands at 5 k-points) and 18 s (bands at 6 k-points) on 16 vCPUs (AMD EPYC).", "r²SCAN+SOC single point with band energies (34 atoms, 24 k-points, with a search for the band edges over many further k-points): 1.7 min on 16 vCPUs (Intel Xeon).", "Together these used 2.6 vCPU-hours."]}}